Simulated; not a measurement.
{"formula": "LaTiSiO5", "space_group": "C2/c", "property": "refractive index and optical absorption", "method": {"name": "r²SCAN+U by independent particles, moved to HSE06's gap, without excitons, local fields, phonons or spin–orbit coupling", "program": "dft", "known_error": "We have no test on magnets, and in our tests on 54 other crystals with direct gaps over 1.2 eV, it missed the refractive index measured below the gap by 3% on average."}, "notes": ["In a magnet one shift for all transitions is crude, and those within an ion's own shell, which colour many such crystals, are missing. r²SCAN+U misplaces the f levels of La, so the transitions from or to them are unreliable.", "The onsets share the error of HSE06's gap. In our tests on seven magnetic oxides of Ti or V, HSE06's gap was 0.9 to 2.2 eV wider than the measured one.", "The remaining notes are on the crystal's structure and ground state.", "r²SCAN+U can choose the wrong magnetic order, or give one to a crystal that really has none.", "A U can give moments to a compound with one d electron that really has none, as it does the metal SrVO₃, and VO₂, whose ions really pair."], "structure": {"cell": {"a": 6.694, "b": 9.146, "c": 6.986, "beta": 111.29}, "sites": [["La", "4e", 0, 0.337, 0.25], ["Ti", "4a", 0, 0, 0], ["Si", "4e", 0, 0.6827, 0.25], ["O", "4e", 0, 0.0803, 0.25], ["O", "8f", 0.1101, 0.2145, 0.6234], ["O", "8f", 0.1692, 0.4257, 0.919]], "relaxed_in": "r²SCAN+U (U = 1.4 eV on Ti)", "starting_structure": "a calculated one from the Open Quantum Materials Database"}, "values": {"refractive_index_at_long_wavelengths": 1.92, "electronic_permittivity": 3.69, "refractive_index_at_589_nm": 1.96, "refractive_index_at_589_nm_by_polarisation": {"nearly perpendicular to the bc plane": 1.91, "along b": 1.96, "at 10° from c": 1.99}, "birefringence_at_long_wavelengths": 0.076, "birefringence_at_589_nm": 0.078, "abbe_number": 34, "onset_of_direct_absorption_at_1_per_μm_eV": 3.85, "onset_above_band_gap_eV": 0.84, "onset_of_direct_absorption_at_10_per_μm_eV": 4.09, "direct_absorption_at_589_nm_per_μm": 0, "efficiency_of_an_ideal_solar_cell_0.5_μm_thick_by_direct_absorption_percent": 1.0}, "ground_state": {"method": "r²SCAN+U", "program": "dft", "energy_above_hull_meV_per_atom": 0, "magnetic_order": "antiferromagnetic"}, "notes_on_the_results": {"notes": ["Every transition is moved up by 0.90 eV, which makes the least direct gap 3.01 eV, as in HSE06. That is also its band gap.", "The transition across r²SCAN+U's least direct gap is forbidden or nearly so: its Kane energy 2|p|²/m is under 0.01 eV. No transition at that point up to 3.0 eV higher has a mean Kane energy of 1 eV.", "Direct absorption that is under 1 per μm, but can still matter in a thick piece, begins at the least direct gap of 3.01 eV.", "The polarisations' onsets lie close together: their spread, from where one reaches 1 per μm to where all do, is 0.08 eV.", "Up to 10 eV, the mean ε₂, smoothed, has a peak of 0.78 at 4.1 eV.", "Sunlight (AM1.5G) offers 1.8 mA/cm² above the band gap of 3.01 eV, of which a film 500 nm thick on a mirror, with no reflection at its front, absorbs 0.4. With only the radiative loss of a perfect absorber with that gap, a film's efficiency would be 1.0%."]}, "run_times": {"this_property": ["HSE06 single point with band energies (32 atoms, 3×3×3 k-mesh, bands at 8 k-points, spin-polarised): 94 s on 16 vCPUs (AMD EPYC).", "r²SCAN+U single point with independent-particle optics, 2 runs (32 atoms, 96 k-points, spin-polarised): 51 s (1 k-point for the optics, 112 empty bands) and 58 min (157 empty bands) on 16 vCPUs (AMD EPYC).", "Together these used 16 vCPU-hours."]}}